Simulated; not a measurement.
{"formula": "La4Ga2O9", "space_group": "P2_1/c", "property": "Seebeck coefficient against doping and temperature", "of": {"carriers": "holes"}, "method": {"name": "Boltzmann equation at a constant relaxation time, on r²SCAN's bands with spin–orbit coupling", "program": "The DFT code and BoltzTraP2 26.3.1", "known_error": "In our only tests with gaps over 1 eV in r²SCAN, on three oxides and TiCoSb, whose gaps reach 2.2 eV, it fell short of all 14 measured coefficients, typically by a third. Our checks add no k-points between the lines that a note describes, so a value can occasionally be off by several times what they show, above all where many bands cross near an edge, as in a supercell."}, "notes": ["Each mass is that of one parabolic band with as many holes and the same conductivity or Seebeck coefficient.", "The values without an axis are for grains of all orientations side by side. In so low a symmetry the axes are the conductivity's principal ones, which are found anew at each doping and temperature.", "While one sign of carrier conducts, the coefficient depends on how the relaxation time changes with energy, and not on its length. The second set of values has scattering in proportion to the density of states, which in doped crystals missed measurements by more, nearly always falling short, and sometimes had the wrong sign.", "Doping only moves the Fermi level in the static crystal's bands, which is crude at 10²¹ per cm³. Phonon drag and polarons are left out, and whether the crystal can be so doped or so heated isn't calculated.", "The remaining notes are on the crystal's structure and ground state.", "The gap in r²SCAN is typically 20 to 30% too narrow, by our tests."], "caution": "Some of these results are doubtful; see the notes after them.", "structure": {"cell": {"a": 7.985, "b": 11.212, "c": 11.615, "beta": 109.49}, "sites": [["La", "4e", 0.0222, 0.0982, 0.2867], ["La", "4e", 0.1665, 0.6233, 0.5734], ["La", "4e", 0.336, 0.1242, 0.915], ["La", "4e", 0.4745, 0.5847, 0.1915], ["Ga", "4e", 0.1537, 0.1894, 0.6185], ["Ga", "4e", 0.2787, 0.6922, 0.8704], ["O", "4e", 0.0707, 0.0094, 0.8992], ["O", "4e", 0.0659, 0.7479, 0.883], ["O", "4e", 0.1369, 0.2281, 0.4626], ["O", "4e", 0.2039, 0.037, 0.6776], ["O", "4e", 0.2675, 0.7194, 0.2333], ["O", "4e", 0.2769, 0.5365, 0.8237], ["O", "4e", 0.285, 0.2182, 0.2487], ["O", "4e", 0.4246, 0.0017, 0.105], ["O", "4e", 0.4234, 0.7329, 0.0222]], "relaxed_in": "r²SCAN", "starting_structure": "a measured one from the Crystallography Open Database"}, "values": {"net_doping_per_cm3": [1e+18, 1e+19, 1e+20, 1e+21], "seebeck_coefficient_microvolt_per_K": {"300 K": [767, 568, 370, 176], "600 K": [826, 627, 429, 231], "900 K": [857, 658, 460, 261]}, "seebeck_coefficient_with_scattering_by_density_of_states_microvolt_per_K": {"300 K": [753, 554, 357, 170], "600 K": [816, 617, 419, 221], "900 K": [844, 646, 448, 248]}, "seebeck_coefficient_by_axis_microvolt_per_K": {"best conducting": {"300 K": [760, 562, 364, 171], "600 K": [822, 623, 425, 227], "900 K": [852, 654, 455, 257]}, "second": {"300 K": [771, 573, 375, 180], "600 K": [825, 627, 428, 230], "900 K": [858, 660, 461, 263]}, "third": {"300 K": [770, 572, 374, 179], "600 K": [832, 633, 435, 237], "900 K": [861, 662, 464, 265]}}, "conductivity_over_relaxation_time_1e18_per_ohm_m_s": {"300 K": [0.0013, 0.013, 0.13, 1.1], "600 K": [0.00087, 0.0087, 0.086, 0.81], "900 K": [0.00064, 0.0064, 0.064, 0.61]}, "conductivity_over_relaxation_time_by_axis_1e18_per_ohm_m_s": {"best conducting": {"300 K": [0.0016, 0.016, 0.16, 1.3], "600 K": [0.00099, 0.0099, 0.099, 0.92], "900 K": [0.00072, 0.0072, 0.072, 0.68]}, "second": {"300 K": [0.0014, 0.014, 0.14, 1.2], "600 K": [0.00092, 0.0092, 0.091, 0.86], "900 K": [0.00068, 0.0068, 0.067, 0.64]}, "third": {"300 K": [0.001, 0.01, 0.1, 0.88], "600 K": [0.0007, 0.007, 0.069, 0.65], "900 K": [0.00053, 0.0053, 0.052, 0.5]}}, "fermi_level_below_the_valence_band_top_eV": {"300 K": [-0.19, -0.13, -0.07, 0.0], "600 K": [-0.42, -0.3, -0.18, -0.05], "900 K": [-0.66, -0.48, -0.3, -0.12]}, "conductivity_mass_in_electron_masses": {"300 K": [21, 21, 22, 25], "600 K": [32, 32, 33, 35], "900 K": [44, 44, 44, 46]}, "seebeck_mass_in_electron_masses": {"300 K": [8.3, 8.3, 8.2, 7.8], "600 K": [6.5, 6.5, 6.5, 6.2], "900 K": [5.5, 5.5, 5.5, 5.3]}, "highest_power_factor_over_relaxation_time_1e10_W_per_m_K2_s": {"300 K": 3.6, "600 K": 4.3, "900 K": 4.1}, "doping_at_that_power_factor_per_cm3": {"300 K": 9e+20, "600 K": 1e+21, "900 K": 1e+21}, "seebeck_coefficient_at_that_power_factor_microvolt_per_K": {"300 K": 186, "600 K": 231, "900 K": 261}, "gap_of_these_bands_eV": 4.33}, "ground_state": {"method": "r²SCAN", "program": "dft", "energy_above_hull_meV_per_atom": 0, "magnetic_order": "none"}, "notes_on_the_results": {"notes": ["The holes are so heavy that they may hop rather than move in bands, which the calculation assumes.", "The bands have a gap of 4.33 eV, against a gap of 4.34 eV without spin–orbit coupling. r²SCAN puts empty f bands too low and filled ones too high, so these results would be unreliable if the narrow f bands of La lay near a band edge, which this calculation doesn't tell.", "Within 0.3 eV of their top, the valence bands have maxima at Γ (one valley), at Γ (one valley, 0.02 eV lower), at Γ (one valley, shared by 2 bands, 0.05 eV lower), at the zone-boundary point k = (0, 0.5, 0) (one valley, 0.07 eV lower) and further off at other points. Here k is in the reciprocal axes of the conventional cell. Valleys with a barrier of under 15 meV between them count as one. Where two bands cross, the interpolation can make the crossing look like a valley.", "The sums count the calculated bands' states within 1.2 eV of the band edges, with BoltzTraP2's limit on the Fermi function's argument (fd._FD_XMAX) set to 60. For the second set, our script finds the mean squared velocity at each energy in bins of 0.005 meV, on up to eight randomly shifted k-meshes.", "BoltzTraP2 interpolated the bands from 333 k-points that symmetry leaves distinct, and misses further points near the edges by about 3 meV. The crystal's lattice planes lie up to 11.2 Å apart, so each k-point near a band edge was put on a line of 16 across the zone, at right angles to those planes. As a check, the sums were repeated with lines of half as many, and with a Fourier series that is smoother from one line to the next, each time with other random shifts. That changes the given tables of Seebeck coefficients and conductivities by 5% or less, with a coefficient's size taken as at least 86 μV/K and at most 500.", "The highest power factor is sought among the dopings of 10¹⁷ to 10²¹ per cm³ that give the coefficient the carriers' own sign, and leave the Fermi level within 0.5 eV of the gap. At 600 and 900 K it is still rising at one of those limits."]}, "run_times": {"this_property": ["r²SCAN+SOC single point with band energies, 3 runs (60 atoms, 12 k-points): from 78 s (bands at 5 k-points) to 3.7 min (bands at 39 k-points) on 16 vCPUs (AMD EPYC), summing to 7.4 min.", "r²SCAN+SOC single point with band energies, 5 runs (60 atoms, 12 k-points): from 6.0 min to 24 min (both of those: bands at 67 k-points) on 16 vCPUs (Intel Xeon), summing to 70 min.", "BoltzTraP2, band interpolation and Boltzmann transport, 3 runs (60 atoms, 68 bands): from 33 s (183 irreducible k-points) to 54 s (333 irreducible k-points) on 4 vCPUs (AMD EPYC), summing to 2.3 min.", "BoltzTraP2, band interpolation and search for valleys (60 atoms, 68 bands, 70 irreducible k-points): 4 s on 4 vCPUs (AMD EPYC).", "Together these used 21 vCPU-hours."]}}